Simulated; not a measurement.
{"formula": "Mg2Ir3In", "space_group": "Cmmm", "property": "optical response and colour of a metal", "method": {"name": "r²SCAN", "program": "dft", "known_error": "In our tests on 21 metals, its reflectance near 633 nm missed the measured one by 4 percentage points in the median, but by 19 to 28 in copper, TiN and AuAl₂, and in an earlier test by 38 in VN."}, "notes": ["The spectrum is that of independent particles, without local fields or spin–orbit coupling. The free electrons' damping isn't calculated, but taken as 0.1 eV. The transitions between bands are smeared by 0.1 eV, and their lifetimes, which would smooth peaks and dips, are left out.", "A reflectance is a flat surface's at normal incidence, and the colour is that of its mirror reflection in daylight. They and ε are means over polarisations. The film is free-standing and has that mean ε, and the sunlight is AM1.5G. The sphere is far smaller than the wavelength, and a value for a range is a mean over photon energy.", "The lowest plasmon is taken as the first energy at which ε₁ rises through zero with an ε₂ under 2, or under 5 if that zero is sharp. The strongest peak of energy loss can lie far higher. Over 8 eV ε₁ often grazes zero, so the plasmon can be many eV wide, and another zero could have counted. Its energy hasn't been tested against measurement."], "structure": {"cell": {"a": 4.423, "b": 13.271, "c": 3.155}, "sites": [["Mg", "4i", 0, 0.3323, 0], ["Ir", "2c", 0.5, 0, 0.5], ["Ir", "4j", 0, 0.1693, 0.5], ["In", "2a", 0, 0, 0]], "relaxed_in": "r²SCAN", "starting_structure": "a calculated one from the Alexandria database"}, "values": {"unscreened_plasma_energy_of_free_electrons_eV": 6.94, "least_unscreened_plasma_energy_over_polarisations_eV": 6.81, "polarisation_of_plasmon_and_onset": "none, as they are those of the mean ε", "lowest_plasmon_eV": 18.39, "interband_onset_eV": null, "reflectance_percent": {"450 nm": 50, "550 nm": 50, "633 nm": 51, "650 nm": 50}, "permittivity_at_633_nm": {"ε1": -1.5, "ε2": 14}, "interband_ε2": {"0.5 eV": 36, "0.75 eV": 12, "1 eV": 6.1, "1.25 eV": 5.7, "1.5 eV": 7.2, "2 eV": 14, "3 eV": 10, "5 eV": 6.4}, "plasmonic_quality_−ε1/ε2_at_633_nm": 0.1, "colour_CIELAB": {"L*": 76, "a*": 0, "b*": 1, "C*": 1}, "sunlight_absorbed_by_an_opaque_piece_percent": 36, "daylight_through_a_10_nm_film_percent": 31, "width_of_hyperbolic_range_eV": 0.0, "absorption_of_a_small_sphere_in_water_um2_per_um3": {"400 to 700 nm": 21, "700 to 1350 nm": 8.1}, "mean_interband_ε2_from_800_to_2500_nm": 11}, "ground_state": {"method": "r²SCAN", "program": "dft", "energy_above_hull_meV_per_atom": 63, "magnetic_order": "none"}, "notes_on_the_results": {"notes": ["The free electrons' plasma energy is 6.94 eV (6.8 along a, 6.9 along b and 7.1 along c). The mean ε₁ first rises through zero at 4.33 eV, but with an ε₂ of 6.3 that is too damped to count as a plasmon. The lowest zero that is sharp, or has little loss, is the plasmon at 18.39 eV.", "Up to 8 eV, the mean ε₂ of the transitions between bands has local peaks of 14 at 2.0 eV and 7.5 at 5.8 eV. It is already over 1 at 0.3 eV, the lowest energy that is looked at, so no onset is given. A clear window, in which it stays under 1 just above the plasmon, is looked for only where the plasmon lies under 5 eV.", "Between 0.5 and 5 eV, a small sphere of it in water absorbs with its most prominent peak at 1.60 eV, where its cross-section for each volume is 18 μm² per μm³ and ε is −4.3 + 8.9i for the polarisation that absorbs most. By 5 eV that cross-section has risen further, to 53. The sphere's plasmon needs ε₁ near −3.5 and a small ε₂.", "From 5.95 eV to 6.36 eV, ε₁ is negative for one polarisation and positive for another, and that is the widest of several such stretches. But to count as hyperbolic it has to be larger in size than ε₂ in both, and no such range is 0.05 eV wide. Within that stretch it comes nearest at 6.01 eV, where ε is 0.31 + 6.9i along a, −0.34 + 7.1i along b and 0.29 + 7.3i along c.", "The remaining notes are on the crystal's structure and ground state.", "Spin–orbit coupling takes the ground state's density of states at the Fermi level from 0.33 to 0.45 per eV per atom."]}, "run_times": {"this_property": ["r²SCAN single point with independent-particle optics (6 atoms, 640 k-points, 160-point k-mesh for the optics, 87 bands, k·p interpolation between the k-points): 35 s on 4 vCPUs (AMD EPYC)."]}}